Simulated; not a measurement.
{"formula": "Cs2NaPO4", "space_group": "P2_1/m", "property": "electric field gradients and quadrupole couplings", "method": {"name": "r²SCAN", "program": "dft", "known_error": "In our tests on 74 crystals, 83 quadrupole couplings of various elements lay typically 10% from the measured ones, and within 25% four times in five, though small ones can be far off."}, "notes": ["The gradients are for atoms at rest. Vzz is the tensor's principal value of largest size. A coupling is the size of eQVzz/h, for the isotope's tabulated quadrupole moment Q (Stone, IAEA, INDC(NDS)-0833, 2021). A site's number counts its element's sites in the structure's order.", "The remaining notes are on the crystal's structure and ground state.", "The gap in r²SCAN is typically 20 to 30% too narrow, by our tests."], "structure": {"cell": {"a": 5.916, "b": 6.018, "c": 8.132, "beta": 92.2}, "sites": [["Cs", "2e", 0.1586, 0.25, 0.19], ["Cs", "2e", 0.7021, 0.25, 0.4949], ["Na", "2e", 0.6396, 0.25, 0.9774], ["P", "2e", 0.2108, 0.25, 0.767], ["O", "2e", 0.2021, 0.25, 0.5769], ["O", "2e", 0.9666, 0.25, 0.8305], ["O", "4f", 0.3399, 0.0412, 0.8335]], "relaxed_in": "r²SCAN", "starting_structure": "a guess, made by putting other elements into another crystal's structure, and relaxing or resizing it with learned potentials"}, "values": {"sites": {"Cs1": {"Vzz_1e21_V_per_m2": 7.46, "asymmetry": 0.31, "isotope": "133Cs", "quadrupole_coupling_size_MHz": 0.618, "highest_NQR_line_MHz": 0.131}, "Cs2": {"Vzz_1e21_V_per_m2": -4.37, "asymmetry": 0.33, "isotope": "133Cs", "quadrupole_coupling_size_MHz": 0.363, "highest_NQR_line_MHz": 0.077}, "Na": {"Vzz_1e21_V_per_m2": 0.54, "asymmetry": 0.09, "Vzz_axis": "towards a neighbouring O", "isotope": "23Na", "quadrupole_coupling_size_MHz": 1.37, "highest_NQR_line_MHz": 0.684}, "P": {"Vzz_1e21_V_per_m2": -0.62, "asymmetry": 0.32}, "O1": {"Vzz_1e21_V_per_m2": 8.09, "asymmetry": 0.1, "isotope": "17O", "quadrupole_coupling_size_MHz": 5.01, "highest_NQR_line_MHz": 1.5}, "O2": {"Vzz_1e21_V_per_m2": 8.47, "asymmetry": 0.0, "isotope": "17O", "quadrupole_coupling_size_MHz": 5.24, "highest_NQR_line_MHz": 1.57}, "O3": {"Vzz_1e21_V_per_m2": 7.97, "asymmetry": 0.05, "isotope": "17O", "quadrupole_coupling_size_MHz": 4.93, "highest_NQR_line_MHz": 1.48}}}, "ground_state": {"method": "r²SCAN", "program": "dft", "energy_above_hull_meV_per_atom": 0, "magnetic_order": "none"}, "run_times": {"this_property": ["r²SCAN single point with electric field gradients (16 atoms, 140 k-points): 5 s on 16 vCPUs (AMD EPYC)."]}}